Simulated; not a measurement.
{"formula": "CdAlCl4", "space_group": "P-1", "property": "Seebeck coefficient against doping and temperature", "of": {"carriers": "electrons"}, "method": {"name": "Boltzmann equation at a constant relaxation time, on r²SCAN's bands with spin–orbit coupling and without rVV10", "program": "The DFT code and BoltzTraP2 26.3.1", "known_error": "In our only tests with gaps over 1 eV in r²SCAN, on three oxides and TiCoSb, whose gaps reach 2.2 eV, it fell short of all 14 measured coefficients, typically by a third. Our checks add no k-points between the lines that a note describes, so a value can occasionally be off by several times what they show, above all where many bands cross near an edge, as in a supercell."}, "notes": ["Each mass is that of one parabolic band with as many electrons and the same conductivity or Seebeck coefficient.", "The values without an axis are for grains of all orientations side by side. In so low a symmetry the axes are the conductivity's principal ones, which are found anew at each doping and temperature.", "While one sign of carrier conducts, the coefficient depends on how the relaxation time changes with energy, and not on its length. The second set of values has scattering in proportion to the density of states, which in doped crystals missed measurements by more, nearly always falling short, and sometimes had the wrong sign.", "The highest power factor is sought among the dopings of 10¹⁷ to 10²¹ per cm³ that give the coefficient the carriers' own sign, and leave the Fermi level within 0.5 eV of the gap.", "Doping only moves the Fermi level in the static crystal's bands, which is crude at 10²¹ per cm³. Phonon drag and polarons are left out, and whether the crystal can be so doped or so heated isn't calculated.", "The remaining notes are on the crystal's structure and ground state.", "The gap of a halide in r²SCAN+rVV10 is typically 25 to 35% too narrow, by our tests."], "values": {"net_doping_per_cm3": [1e+18, 1e+19, 1e+20, 1e+21], "seebeck_coefficient_microvolt_per_K": {"300 K": [-470, -275, -109, -24], "600 K": [-565, -368, -182, -45], "900 K": [-621, -423, -231, -63]}, "seebeck_coefficient_with_scattering_by_density_of_states_microvolt_per_K": {"300 K": [-417, -224, -64, 33], "600 K": [-502, -305, -120, 29], "900 K": [-556, -358, -166, 8]}, "seebeck_coefficient_by_axis_microvolt_per_K": {"best conducting": {"300 K": [-472, -278, -112, -34], "600 K": [-571, -374, -190, -60], "900 K": [-631, -433, -242, -78]}, "second": {"300 K": [-467, -272, -105, -16], "600 K": [-558, -361, -176, -30], "900 K": [-613, -415, -222, -48]}, "third": {"300 K": [-468, -274, -107, -10], "600 K": [-559, -362, -173, -25], "900 K": [-608, -411, -217, -43]}}, "conductivity_over_relaxation_time_1e18_per_ohm_m_s": {"300 K": [0.032, 0.32, 2.9, 15], "600 K": [0.027, 0.26, 2.4, 13], "900 K": [0.02, 0.2, 1.8, 10]}, "conductivity_over_relaxation_time_by_axis_1e18_per_ohm_m_s": {"best conducting": {"300 K": [0.044, 0.44, 4.1, 24], "600 K": [0.038, 0.38, 3.5, 21], "900 K": [0.03, 0.29, 2.8, 17]}, "second": {"300 K": [0.026, 0.26, 2.3, 11], "600 K": [0.021, 0.21, 1.9, 8.8], "900 K": [0.015, 0.15, 1.4, 7.0]}, "third": {"300 K": [0.026, 0.25, 2.3, 9.7], "600 K": [0.021, 0.21, 1.9, 8.2], "900 K": [0.015, 0.15, 1.3, 6.5]}}, "fermi_level_above_the_conduction_band_bottom_eV": {"300 K": [-0.08, -0.01, 0.08, 0.29], "600 K": [-0.22, -0.09, 0.04, 0.26], "900 K": [-0.39, -0.21, -0.02, 0.23]}, "conductivity_mass_in_electron_masses": {"300 K": [0.88, 0.89, 0.97, 1.9], "600 K": [1.1, 1.1, 1.2, 2.2], "900 K": [1.4, 1.4, 1.5, 2.8]}, "seebeck_mass_in_electron_masses": {"300 K": [0.83, 0.83, 0.86, 0.82], "600 K": [0.87, 0.87, 0.88, 0.76], "900 K": [0.89, 0.89, 0.9, 0.72]}, "highest_power_factor_over_relaxation_time_1e10_W_per_m_K2_s": {"300 K": 3.5, "600 K": 8.2, "900 K": 11}, "doping_at_that_power_factor_per_cm3": {"300 K": 6e+19, "600 K": 1e+20, "900 K": 2e+20}, "seebeck_coefficient_at_that_power_factor_microvolt_per_K": {"300 K": -137, "600 K": -160, "900 K": -177}, "gap_of_these_bands_eV": 3.36}, "structure": {"cell": {"a": 6.383, "b": 6.413, "c": 9.267, "alpha": 76.61, "beta": 83.77, "gamma": 60.19}, "sites": [["Cd", "2i", 0.0101, 0.0444, 0.356], ["Al", "2i", 0.3345, 0.4158, 0.2578], ["Cl", "2i", 0.028, 0.7682, 0.1715], ["Cl", "2i", 0.3171, 0.1411, 0.1688], ["Cl", "2i", 0.3334, 0.3343, 0.4923], ["Cl", "2i", 0.3417, 0.5701, 0.8249]], "relaxed_in": "r²SCAN+rVV10", "starting_structure": "a calculated one from the Materials Project"}, "ground_state": {"method": "r²SCAN+rVV10", "program": "dft", "energy_above_hull_meV_per_atom": 12, "magnetic_order": "none"}, "notes_on_the_results": {"notes": ["The bands have a gap of 3.36 eV, against a gap of 3.36 eV without spin–orbit coupling.", "Within 0.3 eV of their bottom, the conduction bands have minima at the zone-boundary point k = (0, 0, 0.5) (one valley). Here k is in the reciprocal axes of the conventional cell. Valleys with a barrier of under 15 meV between them count as one. Where two bands cross, the interpolation can make the crossing look like a valley.", "The sums count the calculated bands' states within 1.2 eV of the band edges, with BoltzTraP2's limit on the Fermi function's argument (fd._FD_XMAX) set to 60. For the second set, our script finds the mean squared velocity at each energy in bins of 0.005 meV, on up to eight randomly shifted k-meshes.", "BoltzTraP2 interpolated the bands from 852 k-points that symmetry leaves distinct, and misses further points near the edges by about 1 meV. The crystal's lattice planes lie up to 9.0 Å apart, so each k-point near a band edge was put on a line of 16 across the zone, at right angles to those planes. As a check, the sums were repeated with lines of half as many, and with a Fourier series that is smoother from one line to the next, each time with other random shifts. That changes the given tables of Seebeck coefficients and conductivities by 1% or less, with a coefficient's size taken as at least 86 μV/K and at most 500."]}, "run_times": {"this_property": ["r²SCAN single point (12 atoms, 32 k-points): 10 s on 4 vCPUs (AMD EPYC).", "r²SCAN single point (12 atoms, 144 k-points): 8 s on 16 vCPUs (AMD EPYC).", "r²SCAN single point with band energies, 2 runs (12 atoms, 32 k-points): 7 s (bands at 44 k-points) and 15 s (bands at 145 k-points) on 16 vCPUs (AMD EPYC).", "r²SCAN+SOC single point with band energies, 2 runs (12 atoms, 32 k-points): 24 s (bands at 74 k-points) and 33 s (bands at 156 k-points) on 16 vCPUs (AMD EPYC).", "r²SCAN+SOC single point with band energies, 3 runs (12 atoms, 32 k-points): from 46 s to 97 s (both of those: bands at 223 k-points) on 16 vCPUs (Intel Xeon), summing to 3.5 min.", "BoltzTraP2, band interpolation and Boltzmann transport, 3 runs (12 atoms, 2 bands): from 7 s (428 irreducible k-points) to 15 s (852 irreducible k-points) on 4 vCPUs (AMD EPYC), summing to 35 s.", "BoltzTraP2, band interpolation and search for valleys (12 atoms, 2 bands, 190 irreducible k-points): 2 s on 4 vCPUs (AMD EPYC).", "Together these used 83 vCPU-minutes."]}}